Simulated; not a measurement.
{"material": "amorphous SiO₂/largely crystalline HfO₂ with an oxide layer of 50% Mo and 50% Ti", "family": "dipole layers between amorphous silica and largely crystalline hafnia", "design": {"dopant": "Mo", "codopant": "Ti", "share": 50}, "added_cations_1e14_per_cm2": {"Mo": 3.63, "Ti": 3.63}, "method": "Learned potentials made this structure. NEP89 quenched the two films, and PET-MAD relaxed them, and then, with every mass set to 25 u, melted the middle of the stack at 5000 K, held it at 3200 K for 4.5 ps, cooled it to 1400 K in 9 ps and then to 100 K, and relaxed it. r²SCAN at 500 eV (PAW, Γ point, dipole correction) then relaxed it for up to 12 steps, towards 0.12 eV/Å. Atoms tagged 0 stayed where the potentials put them, and those tagged 2 moved as one body. The undoped stacks' and crystalline oxides' values were calculated beforehand in the DFT code, with the same PAW files. A threshold shift is the vacuum step of a blank, which is the same stack with a layer of HfO₂, less this stack's.", "check_against_measurements": "This method missed its check: for six elements, differences between mean shifts were 0.32 V off, where 0.25 was allowed and predicting no change gives 0.44. That supports a large change's direction, and not its size. The other quantities are unchecked. No measured shift was compared for Mo. Measured with Ti alone, in other stacks: about +0.25 V for 1 nm of its oxide (Maeng et al., Applied Physics Letters 96, 082905, 2010).", "limits": "There is no silicon channel, gate metal or fixed charge, and the layer was put at the interface by hand. The potentials have no explicit long-range electrostatics. PET-MAD's energies favour large dipoles more than r²SCAN's do, so it probably exaggerates differences between layers. The slab's free faces can set its gap. The melt's height is fixed by an assumed volume for each oxide, which the added thickness mostly repeats.", "note": "This is one small glass. Its step scatters from glass to glass by 0.6 to 1.2 V, depending on the layer, so only the mean of many is a prediction. A state's shares are as the DFT code divides it among the atoms, and another division would give other shares.", "zero_of_the_shifts": "The blank only adds HfO₂ to HfO₂, which should shift nothing, yet its vacuum step lies 0.26 ± 0.05 V from that of the stack with no layer, for an unknown cause. So the zero of these shifts is unsure by about that much, and those from the blank were mostly more negative than the measured ones.", "threshold_shift_of_all_cells_V": {"mean": -0.268, "standard_error": 0.067, "cells": 127, "mean_from_the_stack_with_no_layer": -0.002}, "r2SCAN": {"vacuum_step_hafnia_less_silica_eV": -1.193, "slab_gap_eV": 3.01, "highest_filled_state_shares": {"O": 0.95, "Si": 0.0, "Hf": 0.05, "Mo": 0.0, "Ti": 0.0}, "lowest_empty_state_shares": {"O": 0.28, "Si": 0.0, "Hf": 0.01, "Mo": 0.25, "Ti": 0.46}, "threshold_shift_V": -0.629, "largest_force_left_eV_per_angstrom": 0.067, "dopants": {"Mo": {"effective_coordination_number": 3.89, "oxygen_bond_angstrom": 1.773, "share_of_its_oxygens_on_Si": 0.12, "share_of_its_oxygens_on_Hf": 0.38}, "Ti": {"effective_coordination_number": 4.74, "oxygen_bond_angstrom": 1.894, "share_of_its_oxygens_on_Si": 0.28, "share_of_its_oxygens_on_Hf": 0.44}}, "Si_O_Si_bridges": 44, "oxygens_on_one_Si": 8, "O_O_bonds": 0}, "structure_from_the_learned_potentials": {"cell_angstrom": [10.5, 10.5, 30.0], "elements": "O O Si O O O O O O Si Si Si Si O O Si O Si O O O Si Si O O Si O O Si O O O O Si O Si Si O O Si O O O O O O O O Si O O O Si O O O O Si Si Si Si O Si Si O O O O O Si O O Hf O O Hf O Hf Hf O O O Hf Hf O O Hf O Hf O Hf O O O Hf O Hf O O O O O Hf O O O O O O O O O O O O O O O O Hf O O Hf Hf O O O Hf O O Hf Hf O O O Hf O O Hf Hf O Hf Hf Hf O O O Mo Ti Ti O O Mo O O O O Mo O O Mo O O O Ti O O O Ti O O O", "tags": "1100100101001000111011101110101010011110011010010110010101100001001110102121212121212111222222121111122122221112111121111112112222112222122121221111111111111111111111111111", "positions_angstrom": [[1.623, 4.621, 15.242], [4.188, 8.474, 9.93], [0.344, 5.976, 6.277], [9.718, 9.804, 5.466], [3.274, 4.202, 10.182], [4.152, 6.838, 7.964], [7.251, 0.693, 5.35], [8.578, 4.13, 11.552], [0.529, 8.757, 7.584], [7.236, 0.184, 11.417], [0.458, 9.596, 8.956], [3.5, 6.407, 6.537], [6.229, 6.163, 11.826], [6.832, 5.11, 6.827], [0.654, 3.058, 8.009], [5.507, 4.121, 6.695], [6.951, 10.374, 9.842], [9.911, 9.468, 11.568], [8.021, 5.45, 9.248], [6.113, 8.684, 7.97], [2.604, 1.812, 9.499], [4.888, 3.972, 9.823], [8.698, 5.5, 10.713], [4.323, 5.068, 6.08], [7.698, 0.619, 14.968], [0.674, 6.715, 11.732], [4.853, 2.529, 10.703], [5.189, 3.599, 8.203], [1.051, 2.033, 9.136], [5.562, 2.706, 5.823], [7.759, 6.566, 11.49], [8.28, 10.356, 7.553], [8.41, 9.739, 12.063], [6.818, 10.139, 8.236], [4.544, 0.043, 5.434], [0.549, 5.706, 14.566], [3.204, 2.639, 10.758], [5.929, 10.349, 12.321], [9.731, 9.284, 9.949], [5.759, 1.071, 5.987], [3.595, 9.379, 7.584], [5.399, 7.545, 11.881], [7.81, 1.688, 11.595], [9.48, 6.137, 7.207], [2.27, 2.244, 12.055], [8.721, 3.647, 7.557], [3.735, 7.748, 5.575], [1.752, 9.259, 9.865], [0.486, 8.895, 5.95], [0.249, 2.431, 10.476], [10.218, 6.04, 10.606], [1.92, 6.02, 6.755], [4.563, 8.34, 8.388], [4.847, 0.141, 15.491], [1.916, 9.595, 5.505], [5.702, 5.115, 10.672], [0.292, 7.362, 5.381], [2.803, 8.479, 10.778], [8.546, 2.82, 12.499], [8.717, 0.44, 6.082], [3.476, 9.358, 5.956], [0.119, 4.393, 5.798], [10.071, 3.192, 6.792], [0.671, 1.814, 11.92], [9.642, 1.796, 6.08], [0.574, 0.648, 8.58], [2.15, 7.024, 11.133], [2.718, 6.798, 17.381], [3.196, 9.216, 12.176], [8.234, 5.179, 7.694], [3.01, 1.587, 17.055], [5.866, 0.78, 7.583], [6.604, 5.882, 23.124], [9.545, 5.438, 15.083], [4.856, 6.995, 22.833], [6.566, 6.864, 19.333], [6.603, 4.509, 24.596], [2.967, 1.737, 19.28], [1.357, 3.218, 24.224], [7.472, 8.172, 14.52], [3.106, 4.509, 24.594], [6.451, 0.324, 20.759], [8.356, 8.468, 24.22], [0.83, 8.199, 16.691], [1.358, 9.724, 22.637], [4.851, 5.503, 19.086], [4.89, 4.089, 20.537], [10.116, 3.1, 20.904], [3.104, 5.882, 23.121], [3.105, 9.759, 24.596], [10.106, 0.635, 23.12], [10.105, 4.512, 24.596], [3.106, 2.068, 24.65], [6.606, 7.318, 24.648], [1.287, 9.49, 20.468], [1.357, 4.473, 22.64], [10.056, 6.909, 19.349], [10.011, 5.607, 20.96], [6.707, 3.096, 20.735], [7.06, 6.426, 16.47], [6.512, 8.316, 20.79], [8.354, 4.473, 22.641], [8.356, 3.218, 24.223], [1.298, 0.434, 19.052], [10.106, 2.07, 24.648], [3.105, 7.318, 24.646], [4.856, 1.747, 22.833], [10.106, 7.321, 24.648], [1.46, 5.879, 19.316], [7.922, 3.793, 16.443], [0.695, 5.666, 12.962], [8.354, 9.723, 22.636], [8.5, 2.826, 18.972], [10.139, 0.372, 21.035], [4.407, 10.46, 18.599], [3.145, 0.349, 20.903], [8.355, 6.998, 22.832], [3.233, 5.618, 21.0], [8.284, 7.985, 19.081], [6.812, 1.677, 19.19], [10.09, 8.357, 20.837], [6.682, 5.628, 20.942], [8.393, 4.23, 20.502], [6.605, 0.632, 23.123], [8.492, 0.332, 19.089], [3.054, 3.132, 20.774], [10.105, 9.761, 24.589], [1.357, 8.468, 24.22], [4.855, 9.72, 22.639], [1.357, 1.75, 22.833], [8.308, 9.435, 20.521], [1.347, 4.29, 20.546], [4.856, 4.471, 22.638], [6.606, 2.068, 24.649], [6.606, 9.759, 24.595], [4.856, 8.466, 24.222], [8.331, 5.482, 18.811], [8.355, 1.749, 22.832], [3.105, 0.632, 23.124], [10.135, 1.664, 19.472], [1.355, 6.998, 22.831], [4.775, 9.414, 20.441], [10.105, 5.884, 23.124], [4.856, 3.217, 24.222], [10.1, 2.466, 12.934], [1.252, 2.93, 18.99], [7.749, 2.974, 13.888], [7.981, 9.476, 15.625], [3.289, 6.69, 19.43], [8.586, 5.527, 16.703], [6.669, 1.585, 17.161], [0.893, 8.392, 18.704], [6.989, 2.484, 15.59], [3.264, 4.114, 17.406], [1.232, 7.08, 15.097], [2.976, 8.249, 20.529], [2.477, 9.408, 16.402], [3.79, 0.046, 16.817], [9.759, 9.302, 16.074], [0.024, 8.127, 12.231], [2.975, 5.352, 16.317], [4.884, 2.508, 19.163], [4.508, 5.664, 15.502], [4.884, 8.087, 14.473], [4.87, 8.959, 12.835], [5.436, 3.009, 15.262], [7.011, 9.295, 16.996], [6.22, 5.677, 13.396], [6.021, 6.746, 14.846], [0.423, 0.206, 11.934], [4.831, 7.913, 18.978], [10.052, 6.665, 17.279]]}, "structure_after_r2SCAN": {"cell_angstrom": [10.5, 10.5, 30.0], "elements": "O O Si O O O O O O Si Si Si Si O O Si O Si O O O Si Si O O Si O O Si O O O O Si O Si Si O O Si O O O O O O O O Si O O O Si O O O O Si Si Si Si O Si Si O O O O O Si O O Hf O O Hf O Hf Hf O O O Hf Hf O O Hf O Hf O Hf O O O Hf O Hf O O O O O Hf O O O O O O O O O O O O O O O O Hf O O Hf Hf O O O Hf O O Hf Hf O O O Hf O O Hf Hf O Hf Hf Hf O O O Mo Ti Ti O O Mo O O O O Mo O O Mo O O O Ti O O O Ti O O O", "tags": "1100100101001000111011101110101010011110011010010110010101100001001110102121212121212111222222121111122122221112111121111112112222112222122121221111111111111111111111111111", "positions_angstrom": [[1.49, 4.591, 15.174], [4.187, 8.472, 9.929], [0.344, 5.976, 6.277], [9.718, 9.804, 5.466], [3.261, 4.217, 10.156], [4.152, 6.838, 7.964], [7.251, 0.693, 5.35], [8.599, 4.141, 11.507], [0.529, 8.757, 7.584], [7.24, 0.191, 11.404], [0.458, 9.596, 8.956], [3.5, 6.407, 6.537], [6.224, 6.186, 11.813], [6.832, 5.11, 6.827], [0.654, 3.058, 8.009], [5.507, 4.121, 6.695], [6.946, 10.362, 9.838], [9.903, 9.477, 11.561], [7.991, 5.46, 9.236], [6.113, 8.684, 7.97], [2.604, 1.819, 9.502], [4.878, 3.994, 9.814], [8.692, 5.521, 10.687], [4.323, 5.068, 6.08], [7.633, 0.628, 14.88], [0.659, 6.722, 11.679], [4.848, 2.563, 10.706], [5.189, 3.599, 8.203], [1.053, 2.031, 9.13], [5.562, 2.706, 5.823], [7.759, 6.574, 11.481], [8.28, 10.356, 7.553], [8.401, 9.738, 12.063], [6.818, 10.139, 8.236], [4.544, 0.043, 5.434], [0.458, 5.698, 14.482], [3.202, 2.661, 10.751], [5.926, 10.397, 12.306], [9.726, 9.295, 9.942], [5.759, 1.071, 5.987], [3.595, 9.379, 7.584], [5.42, 7.585, 11.882], [7.846, 1.686, 11.533], [9.48, 6.137, 7.207], [2.267, 2.264, 12.049], [8.721, 3.647, 7.557], [3.735, 7.748, 5.575], [1.749, 9.262, 9.868], [0.486, 8.895, 5.95], [0.25, 2.426, 10.468], [10.204, 6.076, 10.535], [1.92, 6.02, 6.755], [4.563, 8.34, 8.388], [4.716, 0.241, 15.311], [1.916, 9.595, 5.505], [5.68, 5.149, 10.655], [0.292, 7.362, 5.381], [2.803, 8.481, 10.773], [8.552, 2.827, 12.444], [8.717, 0.44, 6.082], [3.476, 9.358, 5.956], [0.119, 4.393, 5.798], [10.071, 3.192, 6.792], [0.671, 1.819, 11.914], [9.642, 1.796, 6.08], [0.574, 0.648, 8.58], [2.149, 7.025, 11.117], [2.608, 6.812, 17.283], [3.19, 9.222, 12.168], [8.234, 5.179, 7.694], [2.888, 1.593, 16.94], [5.866, 0.78, 7.583], [6.48, 5.852, 22.991], [9.436, 5.475, 14.968], [4.731, 6.965, 22.7], [6.452, 6.855, 19.185], [6.479, 4.479, 24.463], [2.845, 1.733, 19.149], [1.233, 3.188, 24.091], [7.449, 8.157, 14.466], [2.982, 4.479, 24.462], [6.327, 0.304, 20.648], [8.232, 8.438, 24.087], [0.774, 8.208, 16.598], [1.234, 9.694, 22.505], [4.733, 5.494, 18.957], [4.769, 4.077, 20.404], [9.993, 3.072, 20.781], [2.98, 5.852, 22.989], [2.981, 9.729, 24.463], [9.981, 0.605, 22.987], [9.981, 4.482, 24.464], [2.982, 2.038, 24.518], [6.482, 7.288, 24.516], [1.172, 9.481, 20.344], [1.233, 4.443, 22.508], [9.952, 6.899, 19.238], [9.892, 5.582, 20.833], [6.58, 3.075, 20.618], [6.927, 6.412, 16.44], [6.394, 8.297, 20.643], [8.23, 4.443, 22.508], [8.232, 3.188, 24.091], [1.183, 0.424, 18.929], [9.981, 2.04, 24.515], [2.98, 7.288, 24.514], [4.731, 1.717, 22.701], [9.981, 7.291, 24.515], [1.338, 5.855, 19.19], [7.934, 3.773, 16.358], [0.648, 5.646, 12.883], [8.23, 9.693, 22.503], [8.366, 2.809, 18.858], [10.018, 0.349, 20.899], [4.35, 10.46, 18.448], [3.035, 0.328, 20.764], [8.231, 6.968, 22.7], [3.112, 5.601, 20.868], [8.18, 7.964, 18.961], [6.682, 1.657, 19.082], [9.98, 8.334, 20.719], [6.574, 5.609, 20.796], [8.268, 4.208, 20.376], [6.481, 0.602, 22.991], [8.362, 0.315, 18.975], [2.93, 3.116, 20.642], [9.98, 9.731, 24.457], [1.232, 8.438, 24.087], [4.731, 9.69, 22.506], [1.233, 1.72, 22.7], [8.191, 9.411, 20.392], [1.22, 4.269, 20.414], [4.732, 4.441, 22.506], [6.482, 2.038, 24.517], [6.482, 9.729, 24.462], [4.732, 8.436, 24.09], [8.252, 5.463, 18.677], [8.231, 1.719, 22.7], [2.981, 0.603, 22.992], [10.009, 1.652, 19.346], [1.231, 6.968, 22.699], [4.659, 9.397, 20.308], [9.98, 5.854, 22.992], [4.732, 3.187, 24.089], [10.095, 2.479, 12.919], [1.13, 2.922, 18.86], [7.709, 2.99, 13.8], [7.928, 9.487, 15.549], [3.173, 6.684, 19.302], [8.505, 5.54, 16.616], [6.58, 1.604, 17.046], [0.804, 8.378, 18.599], [6.947, 2.509, 15.493], [3.182, 4.142, 17.288], [1.167, 7.061, 15.012], [2.862, 8.231, 20.406], [2.417, 9.415, 16.287], [3.713, 0.08, 16.673], [9.705, 9.333, 16.01], [0.018, 8.128, 12.203], [2.853, 5.369, 16.203], [4.761, 2.51, 19.035], [4.368, 5.708, 15.359], [4.872, 8.153, 14.47], [4.87, 9.002, 12.826], [5.419, 3.106, 15.174], [6.932, 9.32, 16.903], [6.201, 5.68, 13.372], [5.946, 6.752, 14.815], [0.415, 0.212, 11.937], [4.714, 7.902, 18.846], [9.962, 6.68, 17.16]]}, "run_times": ["melt and quench of 2 cells with the learned potential PET-MAD, 64 runs (172 atoms): 2,129 to 6,232 s each on 4 vCPUs (AMD EPYC, Intel Xeon).", "r²SCAN relaxation, 128 runs (172 atoms): 163 to 1,168 s each on 16 vCPUs (AMD EPYC, Intel Xeon).", "HSE06 single point, 4 runs (172 atoms): 788 to 1,011 s each on 16 vCPUs (AMD EPYC)."]}